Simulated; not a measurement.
{"material": "amorphous B₇₀P₃₀ oxide", "nominal_atomic_percent": {"B": 25.0, "O": 64.29, "P": 10.71}, "how_its_cells_were_made": "The learned potential PET-MAD-S 1.6 cooled 6 melts of about 101 atoms (starting temperature 3500 to 3800 K) at 97 to 100 K/ps, with its pressure corrected to DFT's, to 45% of their starting temperature, and then to 300 K in a few ps. VASP, in r²SCAN+rVV10 without spin, then relaxed each glass's atoms and volume at 0 K. Springs kept the hot anions from pairing. So fast a quench leaves more disorder than a real glass has, and the composition may really crystallise or unmix.", "cell": "Number 1 of 6. One cell's values scatter about the glass's.", "atoms_in_the_cell": {"B": 25, "O": 65, "P": 11}, "structure": {"method": "A learned potential's quench, last relaxed in r²SCAN+rVV10 by our DFT code.", "cubic_cell_side_angstrom": 10.751, "positions_angstrom": {"B": [[9.11, 1.26, 7.03], [4.73, 4.97, 7.11], [9.1, 3.73, 9.75], [8.18, 3.3, 6.01], [9.75, 6.18, 10.15], [10.46, 1.49, 9.13], [7.66, 6.22, 3.47], [4.47, 0.65, 6.27], [2.2, 5.28, 3.19], [10.39, 10.18, 2.11], [2.12, 2.81, 2.86], [4.81, 3.06, 5.32], [1.68, 4.47, 9.63], [8.02, 5.92, 6.45], [4.44, 1.58, 8.54], [6.13, 7.74, 9.51], [10.66, 1.82, 2.41], [3.89, 8.94, 2.5], [3.78, 0.2, 10.63], [4.06, 7.23, 8.15], [6.73, 7.68, 5.23], [0.39, 10.17, 10.56], [3.03, 0.54, 2.2], [9.1, 6.75, 1.64], [8.25, 9.12, 2.0]], "O": [[7.71, 1.35, 0.44], [3.48, 2.64, 7.97], [4.64, 0.54, 7.58], [4.36, 1.8, 5.56], [4.89, 8.59, 1.61], [4.54, 4.21, 5.98], [2.3, 7.73, 0.42], [0.31, 0.54, 2.57], [5.27, 7.93, 4.96], [8.97, 6.7, 7.19], [1.15, 9.37, 9.63], [4.47, 8.42, 7.31], [9.34, 2.16, 2.22], [6.79, 5.15, 3.68], [2.79, 0.43, 0.88], [1.52, 5.64, 10.27], [6.86, 6.54, 6.1], [2.83, 8.23, 5.44], [7.4, 7.43, 3.97], [7.06, 3.09, 2.21], [9.2, 9.83, 2.66], [5.18, 0.09, 0.52], [9.67, 7.45, 9.47], [2.19, 6.12, 4.29], [9.53, 5.09, 9.43], [4.37, 10.2, 5.53], [3.61, 9.54, 10.03], [9.69, 0.83, 8.15], [7.97, 3.05, 4.53], [8.26, 0.31, 6.38], [8.42, 4.69, 6.19], [5.73, 2.25, 8.84], [7.2, 8.96, 5.82], [0.91, 8.31, 3.72], [9.96, 6.25, 0.73], [2.64, 4.02, 3.3], [5.73, 4.62, 8.04], [3.77, 1.18, 9.69], [8.57, 9.09, 7.92], [1.75, 5.85, 1.98], [4.94, 7.24, 9.29], [10.67, 0.62, 10.28], [7.03, 9.79, 1.82], [3.97, 6.06, 7.36], [1.18, 1.6, 8.44], [9.23, 2.49, 6.49], [7.83, 3.56, 8.9], [5.49, 3.13, 4.07], [7.25, 7.19, 8.89], [9.78, 9.11, 5.66], [0.79, 2.85, 2.53], [2.68, 7.63, 8.67], [8.75, 5.96, 2.69], [3.34, 7.82, 3.04], [8.6, 3.75, 0.41], [8.42, 7.92, 1.4], [10.09, 2.79, 9.52], [6.42, 8.78, 10.4], [3.53, 10.18, 2.88], [0.13, 9.53, 1.0], [1.54, 4.19, 8.28], [6.88, 2.88, 6.68], [2.89, 1.7, 2.9], [3.87, 5.66, 0.59], [2.19, 3.3, 10.18]], "P": [[8.63, 7.62, 8.35], [2.51, 6.15, 0.65], [6.57, 3.3, 8.15], [2.13, 2.73, 8.67], [8.21, 2.49, 1.19], [2.45, 8.59, 9.83], [8.55, 9.54, 6.28], [6.87, 3.6, 3.65], [5.87, 9.55, 0.86], [4.3, 8.69, 5.84], [2.17, 7.69, 4.09]]}}, "density": {"method": "The volume that VASP's r²SCAN+rVV10 gave after the learned potential's quench.", "known_error": "It was 4% from the measured density (root mean square) in 45 oxide glasses and dense films.", "g_per_cm3": 2.21}, "thermal_conductivity": {"method": "Calculated by the harmonic theory of Allen and Feldman, in r²SCAN+rVV10 without spin, by our plane-wave PAW DFT code. That relaxed the cell's atoms again at its volume, to 0.003 eV/Å, and found its force constants by perturbation theory, at 500 eV and Γ. They were interpolated to 4×4×4 wavevectors, with the long-ranged forces of the Born charges. A mode's diffusivity sums its couplings to the others by the heat flux, and we gave that sum's delta function a Gaussian's standard deviation of 1.9 meV, which is four spacings of the lower half of the modes. The modes have Bose–Einstein statistics, and the structure is frozen at every temperature. Anharmonicity, the long free paths of sound waves, any electrons' heat and a film's interfaces are left out.", "known_error": "It usually reads low, and it failed its check on films. For about 55 bulk oxide glasses at room temperature, it gave a median 0.8 of the measured value, and 0.65 to 1.1 for eight in ten. About a quarter of those were measured as diffusivities, which we multiplied by our own heat capacities. For 19 oxide and nitride films the median was 0.8 too, but that range was 0.5 to 1.6, and it predicted the changes between one laboratory's films no better than assuming none. In–Zn and In–Ga–Zn oxides read 0.45 to 0.75, and no oxide of Hf or Zr could be checked. Other temperatures are nearly unchecked, and the cold values can be much lower still, as Si₃N₄'s was at 100 K.", "at_300_k_w_per_m_k": 0.717, "along_x_y_and_z_at_300_k_w_per_m_k": [0.513, 0.981, 0.657], "by_temperature_w_per_m_k": {"100 K": 0.318, "150 K": 0.452, "200 K": 0.56, "250 K": 0.646, "300 K": 0.717, "400 K": 0.824, "500 K": 0.899, "600 K": 0.953}}, "dielectric_response": {"method": "Perturbation theory in r²SCAN+rVV10 by our DFT code, on a shifted 2×2×2 mesh, with the ions' part from the harmonic modes at Γ. One soft mode can dominate that part in a cell.", "known_error": "These weren't themselves checked against measurements. In 356 oxide cells both constants were a median 2% above those of a method in VASP, whose static constant erred by about 25% against measured oxides. That one was 1.6 to 1.8 times too high for five of nine films with much La or Zr, and only 0.4 to 0.6 of the four highest measured constants, those of Nb₂O₅, SrTa₂O₆, LaLuO₃ and a bismuth borate.", "electronic_dielectric_constant": 2.27, "static_dielectric_constant": 4.06, "mean_born_charges_e": {"B": 2.42, "O": -1.53, "P": 3.53}}, "run_times": ["r²SCAN+rVV10 relaxation, perturbation theory with a field and Allen–Feldman sums in our DFT code (101 atoms): 357 s on 16 vCPUs (AMD EPYC)."]}